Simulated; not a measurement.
{"formula": "Sc3CrO6", "space_group": "R-3", "property": "relaxed structure and ground state", "method": {"name": "PBE", "program": "dft", "in_general": "The crystal is relaxed with density functional theory in a plane-wave PAW code, using PBE, a GGA functional, with spin. DFT starts from a learned potential's guess (PET-MAD or PET-OMat) where that lies near the starting structure, and from the starting structure too where the guess goes far. A few collinear magnetic orders are tried wherever a moment survives, and the relaxation keeps the starting symmetry unless such an order lowers it. All this is at 0 K, for perfectly ordered crystals, without zero-point energy, spin–orbit coupling, a Hubbard U or long-range dispersion forces."}, "values": {"volume_Å3_per_atom": 11.54, "density_g_per_cm3": 4.07, "formation_energy_eV_per_atom": -3.152, "band_gap_eV": 2.08, "least_direct_gap_eV": 2.11, "magnetic_order": "antiferromagnetic", "net_spin_moment_μB_per_formula_unit": 0.0, "largest_atomic_spin_moment_μB": 2.39}, "structure": {"cell": {"a": 8.823, "c": 10.275}, "sites": [["Sc", "18f", 0.0428, 0.2672, 0.2049], ["Cr", "3a", 0, 0, 0], ["Cr", "3b", 0, 0, 0.5], ["O", "18f", 0.025, 0.2088, 0.4009], ["O", "18f", 0.0274, 0.1865, 0.8785]], "relaxed_in": "PBE", "starting_structure": "a calculated one from the Alexandria database", "before_relaxation": {"space_group": "R-3", "cell": {"a": 8.86, "c": 10.345}, "sites": [["Sc", "18f", 0.0423, 0.267, 0.2058], ["Cr", "3a", 0, 0, 0], ["Cr", "3b", 0, 0, 0.5], ["O", "18f", 0.025, 0.2104, 0.4011], ["O", "18f", 0.0273, 0.1868, 0.8772]]}}, "notes_on_the_results": {"notes": ["Relaxed Sc₃CrO₆: space group R-3, 20 atoms in the primitive cell, 11.54 Å³ per atom, 4.07 g/cm³", "Neighbours: Sc has 6 O at 2.07 to 2.18 Å. Cr1 has 6 O at 1.98 Å [CrO₆ octahedron, angles 85 to 95°]. Cr2 has 6 O at 2.02 Å [CrO₆ octahedron, angles 83 to 97°]. O1 has 1 Cr at 2.02 Å and 3 Sc (1 at 2.07 and 2 at 2.18 Å). O2 has 1 Cr at 1.98 Å and 3 Sc (2 at 2.11 and 1 at 2.15 Å). The shortest Sc–Cr distance is 3.04 Å and Sc–Sc 3.25 Å.", "Formation energy: −3.152 eV per atom, from hcp Sc (space group P6_3/mmc), antiferromagnetic bcc Cr (space group Im-3m) and O₂ molecules.", "Magnetism: antiferromagnetic, with no net moment. Spins are opposed in half of the Cr1–Cr2 pairs at 5.14 Å and in half at 5.37 Å. The spins form (001) layers 1.7 Å apart, two up and two down. The moments within atomic spheres, whose radii are about 0.4 of each atom's shortest bond and so grow with it, are Cr1 ±2.31, Cr2 ±2.39 μB.", "This is the lowest state found from eight collinear starts. On the structure relaxed from parallel spins, rougher runs with fewer k-points give the states these energies in meV per Cr, by the share of pairs that are opposed: this order (half of Cr1–Cr2 at 5.14 Å, half at 5.37 Å, all of Cr1–Cr1 at 6.14 Å and all of Cr2–Cr2 at 6.14 Å), −1.3; none of Cr1–Cr2 at 5.14 Å, 2/3 at 5.37 Å, 2/3 of Cr1–Cr1 at 6.14 Å and 2/3 of Cr2–Cr2 at 6.14 Å, −0.8; all of Cr1–Cr2 at 5.14 Å, 1/3 at 5.37 Å, 2/3 of Cr1–Cr1 at 6.14 Å and 2/3 of Cr2–Cr2 at 6.14 Å, −0.7; parallel, 0. With the full k-points, and relaxed only where that promised a gain, this state lies 1.3 meV per Cr below parallel spins. Relaxing this order promised next to no gain, so its structure is the one to which the parallel start relaxed. The list leaves out further states, from −0.6 up.", "Band gap (PBE): 2.08 eV, indirect. The least direct gap is 2.11 eV. That is in the zone of the magnetic cell, which is twice as large as the crystal's primitive cell and folds its bands."]}, "run_times": {"this_calculation": ["The learned potential PET-OMat, first guess at the structure, which DFT may not use (20 atoms): 12 s on 4 vCPUs (AMD EPYC).", "PBE single point, 5 runs: from 4 s (20 atoms, 32 k-points, light settings) to 14 s (40 atoms, 16 k-points, spin-polarised, light settings) on 4 vCPUs, summing to 38 s.", "PBE single point, 10 runs (spin-polarised): from 7 s (20 atoms, 6×6×6 k-mesh) to 66 s (80 atoms, 54 k-points) on 16 vCPUs, summing to 4.2 min.", "PBE relaxation (20 atoms, 54 k-points, spin-polarised, 5 steps): 4 s on 16 vCPUs (AMD EPYC).", "PBE single point with band energies, 2 runs (40 atoms, 108 k-points, spin-polarised): 41 s (bands at 44 k-points) and 73 s (bands at 59 k-points) on 16 vCPUs.", "Together these used 1.7 vCPU-hours."]}}